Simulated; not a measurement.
{"formula": "GeClF3", "space_group": "P2_1", "property": "spin–orbit splittings at the band edges", "method": {"name": "r²SCAN with spin–orbit coupling", "program": "dft", "known_error": "In our tests on 11 semiconductors with no atom heavier than tellurium, r²SCAN's split-off energies were typically 5% under the measured ones (in Carrier and Wei, arXiv:cond-mat/0403409), while its gaps are usually too narrow, and its spin splittings have had only one test against measurement (Sakano et al., arXiv:1205.3005)."}, "notes": ["The bands, and so the gap, were made self-consistent with spin–orbit coupling, with no atom moved.", "Coordinates of k are in the reciprocal axes of the conventional cell.", "The remaining notes are on the crystal's structure and ground state.", "In a crystal of molecules, the gap in r²SCAN+rVV10 was typically 35 to 45% narrower than by G₀W₀ in our tests."], "values": {"r²SCAN_gap_without_the_coupling_eV": 5.23, "r²SCAN_gap_with_the_coupling_eV": 5.2, "valence_top_at": "near k = (0.25, 0, 0)", "conduction_bottom_at": "Γ", "valence_spin_splitting_meV": 15, "conduction_spin_splitting_meV": 0, "conduction_spin_splitting_coefficient_α_eV_Å": "under 0.05"}, "structure": {"cell": {"a": 6.138, "b": 4.595, "c": 6.375, "beta": 94.27}, "sites": [["Ge", "2a", 0.231, 0, 0.2772], ["Cl", "2a", 0.0955, 0.6207, 0.7788], ["F", "2a", 0.2443, 0.6291, 0.281], ["F", "2a", 0.3402, 0.1131, 0.5157], ["F", "2a", 0.394, 0.1105, 0.0896]], "relaxed_in": "r²SCAN+rVV10", "starting_structure": "a calculated one from the Alexandria database"}, "ground_state": {"method": "r²SCAN+rVV10", "program": "dft", "energy_above_hull_meV_per_atom": 26, "magnetic_order": "none"}, "notes_on_the_results": {"notes": ["Without the coupling, neither edge is a threefold level that lies clear of the other bands, so no split-off energy is given.", "Spins at the valence edge: the band's two branches lie 15 meV apart, with their spins roughly along [3 0 1]. The edge is a valley away from the k-points at which time reversal makes them meet, so it has no linear coefficient. Of such points the band comes nearest to the edge at the zone-boundary point k = (0.5, 0, 0), 6.5 meV lower, near which its branches part by 2αk, with α of 0.06 eV Å along [1 0 −1] and next to nothing across it.", "Spins at the conduction edge: the band's two branches lie within 1 meV of each other. Near Γ they have no splitting that is linear in k, or one with a coefficient under 0.05 eV Å."]}, "run_times": {"this_property": ["r²SCAN single point, 2 runs (10 atoms): 19 s (54 k-points) and 57 s (216 k-points) on 4 vCPUs (Intel Xeon).", "r²SCAN single point with band energies (10 atoms, 54 k-points, bands at 128 k-points): 12 s on 16 vCPUs (Intel Xeon).", "r²SCAN single point with band energies (10 atoms, 54 k-points, bands at 15 k-points): 21 s on 4 vCPUs (Intel Xeon).", "r²SCAN+SOC single point with band energies (10 atoms, 54 k-points, with a search for the band edges over many further k-points): 14 s on 16 vCPUs (AMD EPYC).", "Together these used 13 vCPU-minutes."]}}